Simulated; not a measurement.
{"formula": "Mo6Co7", "space_group": "R-3m", "property": "orbital make-up of the electronic states", "method": {"name": "r²SCAN, with Löwdin's projections of the states", "program": "our DFT code", "known_error": "In our tests on 61 crystals, our DFT code and VASP agreed within 0.05 eV on a centre and 1 point on a share nine times in ten, but another choice of orbitals often changes a share by 10 to 60% of itself, and typically moves a centre by 0.1 eV, or by 0.3 for an early metal's d and 0.7 for a metal's p."}, "notes": ["Our DFT code projects the states on free atoms' orbitals, made orthogonal by Löwdin's method, and our own script averages over energy, so counts and shares are approximate.", "A shell's centre is the mean energy of the middle 80% of its filled states, over all its element's atoms, and its marks are the means around their 10% and 90% points. Its count includes its share of the bonds, so a formally empty shell has one too.", "Energies are from the Fermi level, and states are counted down to −12 eV, or −17 for Mo 4d. A shell may have gaps between its marks, so its centre is a mean and needn't be a level. Weight in a distant band can pull a mark far out, and the centre too.", "Densities of states are of both spins, and are converged to about 5%, except beside narrow peaks and in dips. Those at the Fermi level are averaged over about 0.1 eV, so beside a steep edge they take in its tail.", "The rest of the states lies in shells that aren't named, such as most elements' outer s, or in no orbital, as between the atoms. Most metals' empty p shells aren't projected on, so their neighbours' counts and shares take in part of that weight.", "The remaining notes are on the crystal's structure and ground state.", "r²SCAN puts the magnetic metals Cr, Fe and Co too low in energy beside many of their compounds, so one that has been made can seem unstable, most of all where that element is among its competing phases.", "r²SCAN can give a metal moments that are too large, or that the real one lacks, and can choose the wrong order."], "caution": "The crystal's structure or ground state is in some doubt; see the notes after the results.", "values": {"filled_shells": {"Mo 4d": {"electrons_per_atom": 5.3, "centre_eV": -2.66, "lower_mark_eV": -5.0, "upper_mark_eV": -0.5}, "Co 3d": {"electrons_per_atom": 7.7, "centre_eV": -2.8, "lower_mark_eV": -4.7, "upper_mark_eV": -0.7}}, "states_at_the_fermi_level_per_eV_per_atom": 0.85, "mean_states_per_eV_per_atom_in_ranges_from_the_fermi_level": {"−1.5 to 0 eV": 1.1, "−0.3 to 0 eV": 1.19, "0 to 0.3 eV": 0.92, "0 to 1.5 eV": 0.99}, "shares_at_the_fermi_level_percent": {"Co 3d": 50, "Mo 4d": 43, "the rest": 7}, "states_at_the_fermi_level_per_eV_per_atom_of_its_element": {"Mo 4d": 0.79, "Co 3d": 0.8}}, "structure": {"cell": {"a": 4.756, "c": 25.549}, "sites": [["Mo", "6c", 0, 0, 0.1666], ["Mo", "6c", 0, 0, 0.3479], ["Mo", "6c", 0, 0, 0.4529], ["Co", "3a", 0, 0, 0], ["Co", "18h", 0.1681, 0.8319, 0.9243]], "relaxed_in": "r²SCAN", "starting_structure": "a measured one from the Crystallography Open Database"}, "ground_state": {"method": "r²SCAN", "program": "our DFT code", "energy_above_hull_meV_per_atom": 83, "magnetic_order": "ferromagnetic", "kind_of_order_is_decided_in_this_method": false}, "notes_on_the_results": {"notes": ["Within 1.5 eV of the Fermi level the density of states, per eV and atom and averaged over about 0.1 eV, is highest (1.25) at −0.20 eV. Within 1.5 eV of the Fermi level it is lowest (0.79) at +1.10 eV.", "The remaining notes are on the crystal's structure and ground state.", "The magnetic order is undecided, since the lowest states are too close to rank with confidence."]}, "run_times": {"this_property": ["Our DFT code, r²SCAN single point with density of states (13 atoms, 9×9×9 k-mesh, 16×16×16 k-mesh for the density of states, spin-polarised): 82 s on 16 vCPUs (AMD EPYC)."]}}